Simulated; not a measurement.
{"formula": "Sr2EuCu2GaO7", "space_group": "Ima2", "property": "effective masses", "method": {"name": "r²SCAN without spin–orbit coupling or phonons, as the bare bands' conductivity masses, averaged over each edge's carriers at 300 K", "program": "The DFT code and BoltzTraP2 26.3.1"}, "notes": ["A carrier's mass is the harmonic mean over directions.", "The distance to the next band is the least at one k-point, among the states within 0.1 eV of the edge.", "A density-of-states mass is that of one band with both spins which would hold as many carriers.", "Spin–orbit coupling on its heavy atoms can change the masses markedly.", "The moments are held in their order, which a real crystal may have lost at 300 K. Another order, even of nearly the same energy, can halve or double a heavy mass.", "Values are capped at 50 mₑ. A heavier mass is only rough, and the interpolation's noise can make it far too light.", "Coordinates of k are in the reciprocal axes of the conventional cell.", "The remaining notes are on the crystal's structure and ground state.", "r²SCAN puts Eu's filled 4f levels too high, which narrows the gap of a compound of divalent Eu or closes it, and its volume can be 5% too small. It also binds trivalent Eu too weakly, by about 0.6 eV for each Eu atom beyond its usual error, in our test against measurement.", "Beside the open 4f shell of trivalent Ce, Eu or Yb, the gap in r²SCAN usually opens at the 4f levels, and was 4 to 8 times too narrow in our tests on five oxides.", "r²SCAN can choose the wrong magnetic order, or give one to a crystal that really has none."], "caution": "Some of these results are doubtful; see the notes after them.", "values": {"electron_mass_mₑ": 22, "electron_masses_by_direction_mₑ": {"along b": 14, "along c": 14, "along a": "over 50"}, "electron_density_of_states_mass_mₑ": 14, "effective_density_of_conduction_states_at_300_K_per_cm3": 1.3e+21, "conduction_bottom_at": "Γ", "distance_to_the_next_conduction_band_of_its_spin_eV": 0.0, "distance_to_the_conduction_bottom_of_the_other_spin_eV": 0.25, "hole_mass_mₑ": 0.71, "hole_masses_by_direction_mₑ": {"along b": 0.39, "along c": 0.61, "along a": "over 50"}, "hole_density_of_states_mass_mₑ": 2.3, "effective_density_of_valence_states_at_300_K_per_cm3": 8.9e+19, "valence_top_at": "near k = (0, 0.48, 0)", "distance_to_the_next_valence_band_of_its_spin_eV": 0.0, "distance_to_the_valence_top_of_the_other_spin_eV": 0.01}, "structure": {"cell": {"a": 22.982, "b": 5.494, "c": 5.392}, "sites": [["Sr", "8c", 0.1516, 0.0158, 0], ["Eu", "4a", 0, 0, 0.0028], ["Cu", "8c", 0.0735, 0.5009, 0.0031], ["Ga", "4b", 0.25, 0.5701, 0.9616], ["O", "4b", 0.25, 0.6199, 0.6133], ["O", "8c", 0.0643, 0.2485, 0.2519], ["O", "8c", 0.067, 0.7502, 0.7536], ["O", "8c", 0.1766, 0.0436, 0.5255]], "relaxed_in": "r²SCAN", "starting_structure": "a calculated one from the Materials Project"}, "ground_state": {"method": "r²SCAN", "program": "dft", "energy_above_hull_meV_per_atom": 0, "magnetic_order": "ferrimagnetic"}, "notes_on_the_results": {"notes": ["Electrons, whose edge lies at Γ: 14.4 mₑ along b, 14.4 along c and 3000 along a, with a harmonic mean of 21.6. Their density-of-states mass, that of one band with both spins which would hold as many carriers as all their valleys do, is 13.6 mₑ. At the edge's own wavevector, the next band of its spin lies 0.29 eV higher. Among the states within 0.1 eV of the edge, that vertical distance falls to zero. The other spin's edge lies about 0.25 eV higher.", "Holes, whose edge lies at a point near k = (0, 0.48, 0): 0.39 mₑ along b, 0.61 along c and over 950 along a, with a harmonic mean of 0.71. Their density-of-states mass, that of one band with both spins which would hold as many carriers as all their valleys do, is 2.33 mₑ. At the edge's own wavevector, the next band of its spin lies 0.01 eV lower. Among the states within 0.1 eV of the edge, that vertical distance falls to zero. The other spin's edge lies about 0.01 eV lower.", "HSE06 puts the conduction bottom at zone-boundary point k = (0, 0.5, 0.5), so the electrons' masses may differ from these.", "HSE06 puts the valence top at zone-boundary point k = (0.5, 0.5, 0), so the holes' masses may differ from these.", "The gap of these bands, 0.21 eV, is well under HSE06's, 2.57, but HSE06 can overstate the gaps of such compounds, so either may be the nearer.", "The real crystal may be a metal, without these band edges.", "The remaining notes are on the crystal's structure and ground state.", "Its Eu has a moment of about 6 μB, which marks it as trivalent, or nearly so. The real trivalent ion has no moment in its ground state, since its orbital moment, which is left out here, cancels its spin. r²SCAN also puts its one empty majority-spin 4f level at or just above the Fermi level, which closes any real gap or makes it far too narrow."], "on_the_method": {"known_error": "We have no test on magnets or on bands as narrow as its electrons', whose masses depend strongly on the functional, and whose real carriers often hop as small polarons."}}, "run_times": {"this_property": ["r²SCAN single point with band energies, 9 runs (26 atoms, 120 k-points, spin-polarised): from 56 s (bands at 1 k-point) to 4.5 min (bands at 273 k-points) on 16 vCPUs (AMD EPYC), summing to 25 min.", "BoltzTraP2, band interpolation and Boltzmann transport (26 atoms, 11 bands, 846 irreducible k-points): 31 s on 4 vCPUs (AMD EPYC).", "Together these used 6.7 vCPU-hours."]}}